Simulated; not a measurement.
{"formula": "LaCuSn", "space_group": "P6_3/mmc", "property": "surface energy and work function", "of": {"face": "(1 0 -1 0)", "termination": "half a plane of La, with CuSn at 1.32 Å beneath it as cut"}, "method": {"name": "r²SCAN on a slab", "program": "dft", "known_error": "In our r²SCAN tests, work functions were 0.2 eV too low on average and up to 0.7 (37 faces of 16 crystals), and five elements' mean surface energies within 21% of measurement; compounds' are untested."}, "notes": ["The surface stress is rough: in our test on one face of a metal, it went from 0.8 to 1.9 N/m with the mesh and the thickness.", "The cut leaves half of one plane on each side, and a face that ends in a whole plane can have very different values.", "The cut breaks 15.7 La–Cu (3.37 Å), 15.7 La–Sn (3.37 Å) and 5.2 Cu–Sn (2.63 Å) bonds per nm², for the two new faces together.", "The slab is bare and stoichiometric. A learned potential (PET-OMat) chose its cut and starting positions, from which r²SCAN relaxed it, with its middle held. A reconstruction may have been missed, and no other thickness was tried.", "The values leave out spin–orbit coupling."], "caution": "The crystal's structure or ground state is in some doubt; see the notes after the results.", "structure": {"cell": {"a": 4.559, "c": 8.394}, "sites": [["La", "2a", 0, 0, 0], ["Cu", "2c", "1/3", "2/3", 0.25], ["Sn", "2d", "1/3", "2/3", 0.75]], "relaxed_in": "r²SCAN", "starting_structure": "a calculated one from the Materials Project", "slab": {"atoms": 24, "thickness_A": 15.8, "surface_cell": {"a": 4.56, "b": 8.39, "gamma": 90.0}}}, "values": {"surface_energy_J_per_m2": 1.27, "work_function_eV": 1.99, "tensile_surface_stress_averaged_over_directions_N_per_m": 0.0, "outer_atoms_move_out_from_slab_middle_A": {"La": -0.17}}, "ground_state": {"method": "r²SCAN", "program": "dft", "energy_above_hull_meV_per_atom": 0, "magnetic_order": "none"}, "notes_on_the_results": {"notes": ["The remaining notes are on the crystal's structure and ground state.", "Learned potentials relaxed some other structures of this formula and put them higher, and DFT didn't calculate them, so one may still be lower."]}, "run_times": {"this_property": ["The learned potential PET-OMat, first guess at the structure, which DFT may not use (6 atoms): 9 s on 4 vCPUs (Intel Xeon).", "The learned potential PET-OMat, screening and relaxations of candidate slabs, 3 runs (at most 112 atoms): from 22 s (1 face) to 3.2 min (13 faces) on 16 vCPUs, summing to 5.3 min.", "r²SCAN relaxation in a fixed cell, 4 runs (cell with vacuum, 6 steps): from 23 s (12 atoms, 64 k-points) to 81 s (30 atoms, 32 k-points) on 16 vCPUs (AMD EPYC), summing to 3.6 min.", "r²SCAN single point, 4 runs: from 26 s (12 atoms, 672 k-points) to 90 s (24 atoms, 84 k-points, cell with vacuum) on 16 vCPUs (AMD EPYC), summing to 3.3 min.", "r²SCAN single point, 4 runs: from 20 s (6 atoms, 1,152 k-points) to 2.1 min (6 atoms, 1,380 k-points) on 4 vCPUs (AMD EPYC), summing to 4.6 min.", "Together these used 3.6 vCPU-hours.", "These runs were for 4 cuts of its faces together."]}}